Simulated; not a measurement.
{"material": "Ti3B4", "space_group": "Immm (71)", "method": "Plane-wave PAW DFT in our DFT code, on a perfect, fully ordered crystal, which may really be disordered, or stable only at another pressure or temperature. The main method, r²SCAN, relaxed it at 0 K within its space group, and searched its primitive cell for a lower electronic or magnetic state. Its Fermi surface is in r²SCAN, PBEsol, LAK (the meta-GGA of Lebeda, Aschebrock and Kümmel) and HSE06, all from that structure and any moments, with no further search. Spin–orbit coupling is left out unless it's named. The interpolated bands were cut into sheets at a row of energies, for a thermal mean at 295 K, and Chambers's formula was summed over the electrons' semiclassical orbits on them, without magnetic breakdown. Except in any section on phonons, the scattering isn't calculated. Every state is assumed to have either the same mean free path λ or the same relaxation time, whose size then cancels from the weak-field Hall coefficient.", "definitions": "The Hall tensor R is that of E = (R B) × J, and is negative for electrons. Its mean is a third of its trace. The Hall density is 1/|eR|, from that mean, and counts the carriers only for a single round pocket. ρλ is the resistivity times an equal path, and its mean is that of the mean conductivity. The Hall mobility is the size of the mean R over the mean resistivity, so in an anisotropic metal it mixes directions. It's left out where the anisotropy is extreme, or puts it above the mobility for every choice of axes. The ballistic conductance is per area of the named plane. x lies along a, y in the plane of a and b, and z at right angles to both.", "tests": "Our tests, as shares of a Hall tensor's largest component (or of 0.5e-10 m³/C, if that is more), for assumed scattering: in the main method, finer meshes and sheets moved about 4,000 metals' tensors at 0 K by a median 0.3%, about one in 100 by over 10%, and the worst by 56%. Our own sum over the triangles stands in for the orbits where the usual sheets failed, where ρλ differs over tenfold between directions, or where the tensors at 0 and 295 K lie very far apart. In PBEsol, VASP with BoltzTraP2 repeated 131 cells of up to 8 atoms within a median 2.5% for equal paths and 5% for equal times, though a tenth were over about 20% off, and the worst 73%. The finer settings moved the mean transverse magnetoresistance at 100 T nm by a median 0.3% of itself and up to 20%, where it's over 0.001%. HSE06's k-mesh is twice as coarse as the others', and neither it nor the phonons' meshes were tested.", "lab_check": "Our Hall coefficients missed their lab check, which was fixed beforehand for equal paths. In 15 nonmagnetic compounds at room temperature, two of them silicides and none an aluminide, the main method's differed from the measured ones by a median 59%, with one sign wrong, and 5 of 14 elements' signs were wrong too. For equal times the compounds' differed by 57%, with no sign wrong. With the phonons' own scattering they differed by 39%, with no sign wrong, in the 14 that gave a value. Most of the measurements are of films or were read off figures, and three doubtful ones were left out. Other studies of three of our worst misses, which we looked for only afterwards, differ from those used by up to tenfold and lie nearer to ours, so these figures may overstate our errors up to twofold.", "series": ["The B–Ti system: Hall coefficients", "Crystals in Immm with 2+2 B and 1+2 X in the primitive cell: Hall coefficients"], "doubts": ["Some of these results are doubtful; see the notes after them."], "with_the_phonons'_scattering": {"method": "The linearised Boltzmann equation was solved at 295 K, at each functional's own 0 K lattice and without spin–orbit coupling, with harmonic phonons and their couplings from density-functional perturbation theory. It leaves out thermal expansion, anharmonicity, defects and all other scattering. The mean free path is ρλ over the resistivity, averaged over three axes.", "doubts": ["Some of these results are doubtful; see the notes after them."], "by_method": {"r²SCAN": {"Hall_coefficient_1e-10_m3_C": {"field along a": 1.54, "field along b": 0.333, "field along c": -0.049, "mean": 0.609}, "resistivity_uohm_cm": {"along a": 8.24, "along b": 16.6, "along c": 18.7, "mean": 12.8}, "mean_free_path_nm": 11.2, "Hall_mobility_cm2_V_s": 4.8, "cell_lengths_A": [3.033, 3.256, 13.72]}}, "the_resistivity's_lab_check": "This method missed its lab check. At room temperature the main method differed from the measured phonon-limited resistivities of 10 compounds by a factor of 1.6 on average (7 too low). Studies of one compound can differ by 70%. It differed from 16 less certain values, most of which include defects' resistance, by a factor of 1.9 on average (15 too low).", "notes_on_the_results": {"doubts": ["In r²SCAN the program puts the Hall tensor's numerical error at over 5%."]}}, "Hall_coefficient_at_295_K_for_assumed_scattering_1e-10_m3_C": {"r²SCAN": {"equal_mean_free_paths": {"field along a": 3.71, "field along b": 0.934, "field along c": -0.561, "mean": 1.36}, "equal_relaxation_times": {"field along a": 0.844, "field along b": 0.484, "field along c": 0.022, "mean": 0.45}}, "PBEsol": {"equal_mean_free_paths": {"field along a": 2.79, "field along b": 0.89, "field along c": -0.343, "mean": 1.11}, "equal_relaxation_times": {"field along a": 0.258, "field along b": 0.573, "field along c": 0.198, "mean": 0.343}}, "LAK": {"equal_mean_free_paths": {"field along a": 3.71, "field along b": 0.929, "field along c": -0.511, "mean": 1.38}, "equal_relaxation_times": {"field along a": 0.815, "field along b": 0.473, "field along c": -0.012, "mean": 0.425}}, "HSE06": {"equal_mean_free_paths": {"field along a": 5.32, "field along b": 1.1, "field along c": -0.402, "mean": 2.0}, "equal_relaxation_times": {"field along a": 1.96, "field along b": 0.478, "field along c": -0.201, "mean": 0.745}}}, "its_mean_for_equal_paths": {"sign": "All 4 methods with a value have it positive, though they share that assumption.", "range_across_methods_1e-10_m3_C": 0.89, "as_percent_of_their_mean_size": 61.0}, "from_that_mean": {"r²SCAN": {"sign": "as of holes", "Hall_density_1e22_per_cm3": 4.59, "Hall_density_per_atom": 0.444, "Hall_mobility_for_each_nm_of_path_cm2_V_s": 0.971}, "PBEsol": {"sign": "as of holes", "Hall_density_1e22_per_cm3": 5.61, "Hall_density_per_atom": 0.543, "Hall_mobility_for_each_nm_of_path_cm2_V_s": 0.803}, "LAK": {"sign": "as of holes", "Hall_density_1e22_per_cm3": 4.53, "Hall_density_per_atom": 0.438, "Hall_mobility_for_each_nm_of_path_cm2_V_s": 0.969}, "HSE06": {"sign": "as of holes", "Hall_density_1e22_per_cm3": 3.12, "Hall_density_per_atom": 0.302, "Hall_mobility_for_each_nm_of_path_cm2_V_s": 1.35}}, "by_band_in_r²SCAN_for_equal_paths": {"about": "The bands near the Fermi level, upwards in energy, but for those with next to no part. Two that a screw axis sticks together on a face of the zone count as one.", "bands": [{"percent_of_the_conductivity": 9.3, "part_of_the_mean_Hall_coefficient_1e-10_m3_C": 2.44}, {"percent_of_the_conductivity": 44.4, "part_of_the_mean_Hall_coefficient_1e-10_m3_C": -0.233}, {"percent_of_the_conductivity": 46.3, "part_of_the_mean_Hall_coefficient_1e-10_m3_C": -0.845}]}, "magnetoresistance": {"about": "The rise of the resistivity in a field, in % and to no finer than 0.001, for equal paths. It depends only on the field times the path. A mean is over fields and currents along x, y and z. These values have no lab check.", "transverse_mean": {"r²SCAN": {"100 T nm": 1.3, "1000 T nm": 35.0}, "PBEsol": {"100 T nm": 1.3, "1000 T nm": 34.0}, "LAK": {"100 T nm": 1.4, "1000 T nm": 35.0}, "HSE06": {"100 T nm": 1.4, "1000 T nm": 35.0}}, "longitudinal_mean": {"r²SCAN": {"100 T nm": 0.45, "1000 T nm": 11.0}, "PBEsol": {"100 T nm": 0.43, "1000 T nm": 11.0}, "LAK": {"100 T nm": 0.45, "1000 T nm": 11.0}, "HSE06": {"100 T nm": 0.49, "1000 T nm": 12.0}}, "in_r²SCAN_at_100_T_nm": {"field along x": {"current along x": 0.21, "current along y": 1.6, "current along z": 2.1}, "field along y": {"current along x": 0.47, "current along y": 0.64, "current along z": 2.0}, "field along z": {"current along x": 0.35, "current along y": 1.4, "current along z": 0.49}}}, "Fermi_surface": {"r²SCAN": {"rho_lambda_1e-16_ohm_m2": {"along a": 8.6, "along b": 19.5, "along c": 21.4, "mean": 14.0}, "mean_speed_1e5_m_s": 4.76, "ballistic_conductance_1e15_S_m2": {"(001)": 0.405, "(100)": 0.722, "(010)": 0.418, "(110)": 0.616, "(101)": 0.712, "(011)": 0.421, "(111)": 0.611}}, "PBEsol": {"rho_lambda_1e-16_ohm_m2": {"along a": 8.6, "along b": 19.0, "along c": 21.1, "mean": 13.9}, "mean_speed_1e5_m_s": 4.41, "ballistic_conductance_1e15_S_m2": {"(001)": 0.41, "(100)": 0.723, "(010)": 0.425, "(110)": 0.623, "(101)": 0.713, "(011)": 0.429, "(111)": 0.618}}, "LAK": {"rho_lambda_1e-16_ohm_m2": {"along a": 8.68, "along b": 19.6, "along c": 22.2, "mean": 14.2}, "mean_speed_1e5_m_s": 4.96, "ballistic_conductance_1e15_S_m2": {"(001)": 0.394, "(100)": 0.716, "(010)": 0.414, "(110)": 0.61, "(101)": 0.705, "(011)": 0.417, "(111)": 0.605}}, "HSE06": {"rho_lambda_1e-16_ohm_m2": {"along a": 8.79, "along b": 20.6, "along c": 24.6, "mean": 14.8}, "mean_speed_1e5_m_s": 6.04, "ballistic_conductance_1e15_S_m2": {"(001)": 0.363, "(100)": 0.701, "(010)": 0.398, "(110)": 0.592, "(101)": 0.69, "(011)": 0.4, "(111)": 0.586}}}, "at_0_K": {"Hall_coefficient_1e-10_m3_C": {"r²SCAN": {"equal_mean_free_paths": {"field along a": 4.35, "field along b": 1.02, "field along c": -0.694, "mean": 1.56}, "equal_relaxation_times": {"field along a": 1.05, "field along b": 0.469, "field along c": -0.048, "mean": 0.489}}}, "largest_change_of_a_component_with_finer_meshes_and_sheets_in_r²SCAN": {"equal_mean_free_paths": {"1e-10_m3_C": 0.011, "percent_of_the_largest_component": 0.2}, "equal_relaxation_times": {"1e-10_m3_C": 0.002, "percent_of_the_largest_component": 0.2}}}, "copper_calculated_likewise": {"Hall_coefficient_at_295_K_1e-10_m3_C": {"with_the_phonons'_scattering": {"r²SCAN": -0.399, "PBEsol": -0.389, "RPBE": -0.477}, "equal_mean_free_paths": {"r²SCAN": -0.357, "PBEsol": -0.358, "LAK": -0.35, "HSE06": -0.375}, "equal_relaxation_times": {"r²SCAN": -0.452, "PBEsol": -0.453, "LAK": -0.444, "HSE06": -0.472}}, "transverse_magnetoresistance_at_100_T_nm_percent": {"r²SCAN": 0.027, "PBEsol": 0.027, "LAK": 0.027, "HSE06": 0.028}}, "structure_in_r²SCAN": {"conventional_cell": {"lengths_A": [3.033, 3.2565, 13.7196], "angles_deg": [90.0, 90.0, 90.0]}, "primitive_vectors_A": [[-1.5165, 1.6282, 6.8598], [1.5165, -1.6282, 6.8598], [1.5165, 1.6282, -6.8598]], "fractional_sites": [["Ti", 0.0, 0.0, 0.0], ["Ti", 0.1852, 0.6852, 0.5], ["Ti", 0.8148, 0.3148, 0.5], ["B", 0.4357, 0.4357, 0.0], ["B", 0.5643, 0.5643, 0.0], ["B", 0.3682, 0.8682, 0.5], ["B", 0.6318, 0.1318, 0.5]]}, "notes_on_the_results": {"doubts": ["In HSE06 the program warned of a possible lower state, with a gap or unpaired spins, though true metals can get that warning too. None was searched for.", "In r²SCAN its ρλ differs 2.5-fold between directions, so a polycrystal's Hall coefficient can lie far from this mean."]}, "run_times": ["r²SCAN relaxation of the crystal, with a search for lower electronic states, in our DFT code (7 atoms): 1,448 s on 32 vCPUs (Intel Xeon).", "r²SCAN Fermi sheets at 295 K, with their orbits in a magnetic field, in our DFT code (7 atoms): 116 s on 16 vCPUs (AMD EPYC).", "r²SCAN Fermi sheets at 0 K, with their orbits in a magnetic field, in our DFT code, 2 runs (7 atoms): 36 to 96 s each on 16 vCPUs (AMD EPYC).", "PBEsol Fermi sheets at 295 K, with their orbits in a magnetic field, in our DFT code (7 atoms): 94 s on 16 vCPUs (AMD EPYC).", "LAK Fermi sheets at 295 K, with their orbits in a magnetic field, in our DFT code (7 atoms): 123 s on 16 vCPUs (AMD EPYC).", "HSE06 Fermi sheets at 295 K, with their orbits in a magnetic field, in our DFT code (7 atoms): 150 s on 16 vCPUs (AMD EPYC).", "r²SCAN phonons and their Hall coefficient, in our DFT code (7 atoms): 4,882 s on 32 vCPUs (AMD EPYC)."]}